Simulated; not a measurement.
{"subject": "Diffusion of one Ti adatom at an A step (with a square microfacet) of fcc Co(111)", "series": ["Adatoms at an A step (with a square microfacet) of fcc Co(111), in which the adatom changes", "Ti adatoms at an A step (with a square microfacet) of metals' close-packed faces, in which the substrate's metal changes"], "substrate": "The cell has Co₈₀ and one adatom, in 10.06 × 10.37 Å at 90°, and is 24.0 Å high. It was cut from the fcc crystal (a = 3.557 Å in RPBE), with close-packed rows along x, and its lowest 40 atoms are held. The slab is the vicinal (3 2 2) face, whose straight steps have no kinks and lie only four or five rows apart. In RPBE the slab's moments of over 0.3 μB are all parallel. The clean slab was relaxed in each semilocal method, also from one random shake, which found nothing lower by over 0.02 eV. No other reconstruction was tried, whatever the real face does.", "method": {"RPBE": "Plane-wave PAW in the DFT code, with a cutoff of 420 eV (the middle of a smooth one), 3 × 3 k-points centred on Γ, Gaussian smearing of 0.15 eV extrapolated to zero, and a dipole correction. Spin is collinear, with a free moment. Each site and saddle is converged to 0.03 eV/Å on DFT's own forces, and each saddle's DFT curvature along its path is negative or nearly zero, unless a doubt says otherwise. Forces had an SCF tolerance of 1e-6 eV an atom, which is looser than the default. Each energy had the default, and the program's search for lower electronic states. In a magnetic slab that search keeps the order of the slab's moments.", "r²SCAN+rVV10": "Converged in the same way at its own lattice constant (-1.5%), with a cutoff of 510 eV. RPBE's points didn't give its barriers, so it had a search of its own, from those paths.", "search": "The learned potential PET-OMat-S v1.0.0, corrected to this case's 45 RPBE points, proposed the structures. From 17 unlike places it found 5 sites and traced 5 paths between sites, and 2 exchanges with one surface atom, of which DFT followed the lowest if it came within about 0.6 eV of the hops. Every energy here is DFT's, but which sites a saddle joins, and the stability of each point in other directions, rest on that corrected potential.", "left_out": "The energies have no zero-point or thermal part, and no spin–orbit coupling. The cell is neutral, and the surface has no defects but those named."}, "known_errors": ["Against 5 measured barriers along steps, r²SCAN+rVV10's median error is 35% (0.27 eV), and against 10 measured Ehrlich–Schwoebel barriers it is 0.15 eV (120% of their mean size), with 0.68 eV the worst. PBEsol's are 39% and 136%, and RPBE's 30% and 98%. Always guessing the median measured value would err by 18% and 0.05 eV (44%), so both miss our marks. It was noticed afterwards that one measured descent probably counts from a trap at the step's brink. Counted so, r²SCAN+rVV10's median error falls to 0.10 eV (85%), which still misses. Real steps have kinks, at which descent can be easier. On flat faces, mostly of metals, r²SCAN+rVV10's barriers have a median error of 26% against 87 measurements, which misses our mark of 20%.", "Against 26 measured adsorption energies of metal atoms, nearly all on metals, r²SCAN+rVV10's median error is 26% (0.53 eV; always guessing the measured median gives 15%), and it binds too strongly in 21. That misses our mark of 10%.", "A harder search from other starts, begun on another potential, was made for 7 random cases of this sort (1 slower one had not ended, and may do worse). It changed none of 27 barriers by over 0.03 eV, and 1 more had a value in only one of the searches. Rearranged structures are only met by chance, and it met one over 0.1 eV below the usual search's lowest in none of those cases.", "In 4 random cases at steps, one more layer with a finer k-mesh and more vacuum changed barriers by a mean of 0.02 eV (4% of their mean size) and at most 0.05 eV, and adsorption energies by a mean of 0.01 eV (1% or less of their mean size) and at most 0.01 eV. It changed one case's Ehrlich–Schwoebel barriers by more, from +0.09 to -0.06 eV by a hop, and from -0.07 to -0.16 by exchange. Wider terraces weren't tried. "], "meanings": "An adsorption energy is from the clean slab and the free atom, and is negative where the atom binds. The terrace's hop runs along the step, between the first and second rows behind the edge's own. A barrier for descending counts from the lowest site at the brink, or from the terrace's if the brink has none. An Ehrlich–Schwoebel barrier is the descent's saddle less that of the terrace's hop. In an exchange the adatom takes the place of an atom of the edge, and pushes it out to the step's foot. Exchange on the terrace and along the foot isn't covered, though on some (100) faces it is the terrace's easier move.", "energies_eV": {"barrier for hopping on the terrace": {"RPBE": 0.159, "r²SCAN+rVV10": 0.101}, "barrier for hopping along the step's foot": {"RPBE": 0.069, "r²SCAN+rVV10": 0.039}, "barrier for descending by a hop": {"RPBE": 0.662, "r²SCAN+rVV10": 1.296}, "Ehrlich–Schwoebel barrier, by a hop": {"RPBE": 0.85}, "barrier for descending by exchange": {"RPBE": 0.374, "r²SCAN+rVV10": 0.93}, "Ehrlich–Schwoebel barrier, by exchange": {"RPBE": 0.563}, "energy at the step's foot, from the terrace": {"RPBE": -0.45, "r²SCAN+rVV10": -0.339}, "adsorption energy at the step's foot": {"RPBE": -5.404, "r²SCAN+rVV10": -5.383}}, "rates_per_second": {"about": "At 25, 100, 250 and 400 °C, for crossing one copy of that saddle from the site that its barrier counts from, by transition-state theory with no tunnelling or recrossing. Every method takes RPBE's prefactors, which treat the adatom alone, on a held slab, as a quantum harmonic oscillator. The prefactors haven't been checked against measurements, and an error of 0.1 eV in a barrier changes a rate 49-fold at 25 °C and 5.6-fold at 400 °C.", "hopping on the terrace": {"prefactor": "3.4e12, 3.4e12, 3.4e12, 3.4e12 (from vibrations of 2.5, 2.7 and 7.6 THz at the site, and 2.0 and 7.4 THz across the saddle)", "note": "The barrier is under 3 kT from 250 °C in r²SCAN+rVV10, and from 400 °C in RPBE. The motion is then no longer by separate hops, and the rate is only a scale.", "RPBE": "7.1e9, 2.4e10, 1.0e11, 2.2e11", "r²SCAN+rVV10": "6.7e10, 1.5e11, 3.6e11, 6.0e11"}, "hopping along the step's foot": {"prefactor": "1.7e12, 1.7e12, 1.7e12, 1.7e12 (from vibrations of 1.9, 2.9 and 6.2 THz at the site, and 2.9 and 6.7 THz across the saddle)", "RPBE": "1.2e11, 2.0e11, 3.7e11, 5.2e11", "r²SCAN+rVV10": "3.8e11, 5.1e11, 7.2e11, 8.8e11"}, "descending by a hop": {"prefactor": "2.2e12, 2.1e12, 2.1e12, 2.1e12 (from vibrations of 1.7, 3.1 and 7.3 THz at the site, and 2.7 and 6.7 THz across the saddle)", "RPBE": "1.4e1, 2.5e3, 9.0e5, 2.4e7", "r²SCAN+rVV10": "2.7e-10, 6.7e-6, 7.0e-1, 4.2e2"}, "descending by exchange": {"prefactor": "3.4e12, 3.4e12, 3.4e12, 3.4e12 (assumed to be that for hopping on the terrace, so these rates may be tenfold off or more)", "RPBE": "1.6e6, 3.0e7, 8.5e8, 5.4e9", "r²SCAN+rVV10": "6.5e-4, 9.4e-1, 3.7e3, 3.7e5"}}, "sites_and_saddles_in_RPBE": {"terrace site": {"nearest_neighbours_A": "1 Co at 2.24, 2 Co at 2.28", "distance_beyond_the_edge's_row_A": -2.91, "height_over_the_edge's_row_A": 1.73, "most_displaced_atom_of_the_slab": "Co, by 0.07 Å", "adatom's_Bader_charge_e": 0.95, "adatom's_Hirshfeld_moment_muB_along_the_top_layer's": -1.13, "change_in_the_work_function_eV": -0.8, "atoms_around_the_adatom_A": "Ti 0.00 0.00 0.00; Co 0.00 1.09 -1.96; Co -1.30 -1.13 -1.50; Co 1.30 -1.13 -1.50; Co 2.49 1.02 -1.89; Co -2.50 1.02 -1.89; Co 0.00 -3.14 -1.12; Co 0.00 -0.81 -3.59; Co -1.26 3.16 -2.34; Co 1.26 3.16 -2.34"}, "saddle on the terrace": {"energy_over_the_terrace_site_eV": 0.159, "nearest_neighbours_A": "1 Co at 2.25, 1 Co at 2.30, 1 Co at 2.31", "distance_beyond_the_edge's_row_A": -3.48, "height_over_the_edge's_row_A": 1.77, "most_displaced_atom_of_the_slab": "Co, by 0.05 Å", "adatom's_Bader_charge_e": 0.95, "adatom's_Hirshfeld_moment_muB_along_the_top_layer's": -1.2, "change_in_the_work_function_eV": -0.81, "adatom's_rough_share_of_the_motion_along_the_path": 0.91, "atoms_around_the_adatom_A": "Ti 0.00 0.00 0.00; Co -0.01 -1.73 -1.43; Co 1.27 0.48 -1.86; Co -1.30 0.48 -1.85; Co 2.49 -1.65 -1.40; Co -2.52 -1.65 -1.40; Co -0.01 2.57 -2.24; Co 1.25 -1.38 -3.53; Co -1.28 -1.38 -3.53; Co -0.01 0.76 -3.95; Co 1.24 -3.77 -1.06; Co -1.27 -3.77 -1.06"}, "site at the brink": {"energy_over_the_terrace_site_eV": 0.348, "nearest_neighbours_A": "1 Co at 2.13, 1 Co at 2.36, 1 Co at 2.37", "distance_beyond_the_edge's_row_A": -0.98, "height_over_the_edge's_row_A": 1.71, "most_displaced_atom_of_the_slab": "Co, by 0.11 Å", "adatom's_Bader_charge_e": 0.9, "adatom's_Hirshfeld_moment_muB_along_the_top_layer's": -1.19, "change_in_the_work_function_eV": -0.77, "atoms_around_the_adatom_A": "Ti 0.00 0.00 0.00; Co 0.02 0.88 -1.94; Co -1.28 -1.35 -1.46; Co 1.31 -1.34 -1.46; Co -2.47 0.77 -1.83; Co 2.50 0.77 -1.83; Co 0.02 -1.05 -3.52; Co -1.25 2.93 -2.29; Co 1.29 2.93 -2.29"}, "saddle of the descent by a hop": {"energy_over_the_terrace_site_eV": 1.01, "nearest_neighbours_A": "2 Co at 2.11", "distance_beyond_the_edge's_row_A": 0.66, "height_over_the_edge's_row_A": 1.48, "most_displaced_atom_of_the_slab": "Co, by 0.08 Å", "adatom's_Bader_charge_e": 0.86, "adatom's_Hirshfeld_moment_muB_along_the_top_layer's": -1.08, "change_in_the_work_function_eV": -0.85, "adatom's_rough_share_of_the_motion_along_the_path": 0.93, "atoms_around_the_adatom_A": "Ti 0.00 0.00 0.00; Co -1.31 0.40 -1.61; Co 1.31 0.40 -1.60; Co 0.00 2.45 -1.91; Co -1.25 -1.54 -3.13; Co 1.26 -1.54 -3.13; Co 0.00 0.62 -3.66; Co -2.53 2.47 -1.96; Co 2.53 2.47 -1.96; Co -3.74 0.33 -1.58; Co 3.74 0.32 -1.58"}, "saddle of the descent by exchange": {"energy_over_the_terrace_site_eV": 0.722, "nearest_neighbours_A": "1 Co at 2.19, 1 Co at 2.32, 1 Co at 2.39", "distance_beyond_the_edge's_row_A": -0.64, "height_over_the_edge's_row_A": 1.19, "most_displaced_atom_of_the_slab": "Co, by 1.16 Å, with its neighbours 1 Ti at 2.19, 1 Co at 2.23 Å", "adatom's_Bader_charge_e": 0.97, "adatom's_Hirshfeld_moment_muB_along_the_top_layer's": -1.0, "change_in_the_work_function_eV": -0.55, "adatom's_rough_share_of_the_motion_along_the_path": 0.18, "atoms_around_the_adatom_A": "Ti 0.00 0.00 0.00; Co 0.52 -1.92 -0.92; Co -1.21 1.35 -1.45; Co 1.36 1.34 -1.44; Co -2.36 -0.83 -1.00; Co 2.59 -0.76 -0.99; Co -1.14 -0.62 -2.99; Co 1.29 -0.62 -3.01; Co 0.08 1.53 -3.53; Co 0.07 3.39 -1.84; Co -0.01 -2.84 -2.88; Co -3.68 1.22 -1.43"}, "site at the step's foot": {"energy_over_the_terrace_site_eV": -0.45, "nearest_neighbours_A": "1 Co at 2.37, 1 Co at 2.42, 1 Co at 2.48, 1 Co at 2.52, 1 Co at 2.56", "distance_beyond_the_edge's_row_A": 2.21, "height_over_the_edge's_row_A": -0.03, "most_displaced_atom_of_the_slab": "Co, by 0.04 Å", "adatom's_Bader_charge_e": 1.04, "adatom's_Hirshfeld_moment_muB_along_the_top_layer's": -1.18, "change_in_the_work_function_eV": -0.37, "atoms_around_the_adatom_A": "Ti 0.00 0.00 0.00; Co 1.24 0.29 -2.01; Co -1.34 0.29 -1.99; Co -0.06 -1.87 -1.63; Co 1.20 2.18 -0.40; Co -1.30 2.17 -0.40; Co -0.06 2.43 -2.45; Co 2.45 -1.84 -1.62; Co -2.56 -1.84 -1.62"}, "saddle along the step's foot": {"energy_over_the_terrace_site_eV": -0.382, "nearest_neighbours_A": "1 Co at 2.22, 1 Co at 2.42, 1 Co at 2.48, 1 Co at 2.60", "distance_beyond_the_edge's_row_A": 2.62, "height_over_the_edge's_row_A": -0.19, "most_displaced_atom_of_the_slab": "Co, by 0.18 Å", "adatom's_Bader_charge_e": 1.04, "adatom's_Hirshfeld_moment_muB_along_the_top_layer's": -1.17, "change_in_the_work_function_eV": -0.39, "adatom's_rough_share_of_the_motion_along_the_path": 0.95, "atoms_around_the_adatom_A": "Ti 0.00 0.00 0.00; Co -0.08 0.79 -2.07; Co 1.20 -1.42 -1.54; Co -1.35 -1.41 -1.53; Co -0.08 2.57 -0.35; Co 2.42 0.71 -1.84; Co -2.57 0.72 -1.84; Co 2.39 2.60 -0.30; Co -2.56 2.61 -0.30; Co -0.08 -3.51 -1.12; Co -0.08 -1.12 -3.65; Co 1.19 2.88 -2.39; Co -1.35 2.88 -2.39"}}, "clean_surface": {"work_function_eV": {"RPBE": 4.56, "r²SCAN+rVV10": 4.88}, "largest_Hirshfeld_moment_of_an_atom_muB": {"RPBE": 1.95, "r²SCAN+rVV10": 1.96}}, "free_atom": {"moment_muB": {"RPBE": 3.7, "r²SCAN+rVV10": 4.0}, "note": "Each is that method's lowest state, while the real atom has 2 unpaired electrons (by ASE's table)."}, "run_times": ["r²SCAN+rVV10 relaxation of a bulk metal in the DFT code (1 atoms): 13 s on 8 vCPUs (AMD EPYC).", "r²SCAN+rVV10 relaxation of a clean slab (80 atoms): 780 s on 16 vCPUs (AMD EPYC).", "RPBE relaxation of a bulk metal in the DFT code (1 atoms): 6 s on 8 vCPUs (AMD EPYC).", "RPBE relaxation of a clean slab, 2 runs (80 atoms): 115 to 316 s each on 16 vCPUs (AMD EPYC, AMD EPYC 9755).", "search for sites and paths on the learned potential PET-OMat-S v1.0.0 (81 atoms): 177 s on 8 vCPUs (Intel Xeon).", "RPBE single points that steer the search in the DFT code, 6 runs (81 atoms): 15 to 33 s each on one H100.", "search for sites and paths on the learned potential PET-OMat-S v1.0.0, corrected to the DFT points so far, 8 runs (81 atoms): 215 to 460 s each on 8 vCPUs (AMD EPYC, Intel Xeon).", "RPBE points that settle a minimum, and its search for lower states, in the DFT code, 3 runs (81 atoms): 35 to 43 s each on one H100.", "RPBE points that settle a saddle, and its search for lower states, in the DFT code, 4 runs (81 atoms): 44 to 180 s each on one H100.", "RPBE single point of a clean slab, with the search for lower states, in the DFT code (80 atoms): 1,162 s on 16 vCPUs (Intel Xeon).", "RPBE states of a free atom in the DFT code (1 atoms): 65 s on 8 vCPUs (AMD EPYC).", "RPBE single points for the adatom's vibrations in the DFT code, 6 runs (81 atoms): 29 to 44 s each on one H100.", "r²SCAN+rVV10 single point of a clean slab, with the search for lower states, in the DFT code (80 atoms): 1,119 s on 16 vCPUs (AMD EPYC).", "r²SCAN+rVV10 states of a free atom in the DFT code (1 atoms): 75 s on 8 vCPUs (AMD EPYC).", "r²SCAN+rVV10 points that settle a minimum, and its search for lower states, in the DFT code, 6 runs (81 atoms): 65 to 229 s each on one H100.", "r²SCAN+rVV10 points that settle a saddle, and its search for lower states, in the DFT code, 7 runs (81 atoms): 66 to 371 s each on one H100."]}